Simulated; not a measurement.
{"formula": "ZnPtCl6", "space_group": "C2", "property": "orbital make-up of the electronic states", "method": {"name": "r²SCAN+rVV10, with Löwdin's projections of the states", "program": "our DFT code", "known_error": "In our tests on 61 crystals, our DFT code and VASP agreed within 0.05 eV on a centre and 1 point on a share nine times in ten, but another choice of orbitals often changes a share by 10 to 60% of itself, and typically moves a centre by 0.1 eV, or by 0.3 for an early metal's d and 0.7 for a metal's p."}, "notes": ["Our DFT code projects the states on free atoms' orbitals, made orthogonal by Löwdin's method, and our own script averages over energy, so counts and shares are approximate.", "A shell's centre is the mean energy of the middle 80% of its filled states, over all its element's atoms, and its marks are the means around their 10% and 90% points. Its count includes its share of the bonds, so a formally empty shell has one too.", "In our tests against measurement (in arXiv:1505.05245 and arXiv:2007.11150), r²SCAN put the d states of Zn and Cd 1.6 to 3.2 eV too high.", "Energies are from the valence-band top, and states are counted down to −12 eV, or −17 for Zn 3d and Cl 3p. A shell may have gaps between its marks, so its centre is a mean and needn't be a level. Weight in a distant band can pull a mark far out, and the centre too.", "The shares of the highest filled and the lowest empty state are means over any states that are degenerate with them. Those within 0.3 eV can differ, since a flatter band nearby can outweigh that state.", "The rest of the states lies in shells that aren't named, such as most elements' outer s, or in no orbital, as between the atoms. Most metals' empty p shells aren't projected on, so their neighbours' counts and shares take in part of that weight.", "These states are calculated without spin–orbit coupling, which would split Pt 5d.", "The remaining notes are on the crystal's structure and ground state.", "In our tests on compounds of Rh, Ir, Pd, Pt or Au with oxygen or a halogen, the gap in r²SCAN+rVV10 was typically 30 to 50% narrower than HSE06's, which may itself be too wide."], "values": {"filled_shells": {"Zn 3d": {"electrons_per_atom": 10.0, "centre_eV": -5.2, "lower_mark_eV": -5.6, "upper_mark_eV": -3.9}, "Pt 5d": {"electrons_per_atom": 8.0, "centre_eV": -3.62, "lower_mark_eV": -5.4, "upper_mark_eV": -0.5}, "Cl 3p": {"electrons_per_atom": 5.4, "centre_eV": -2.21, "lower_mark_eV": -5.1, "upper_mark_eV": -0.5}}, "shares_within_0.3_eV_of_the_valence_band_top_percent": {"Cl 3p": 75, "Pt 5d": 23, "Zn 3d": 1, "the rest": 1}, "shares_within_0.3_eV_of_the_conduction_band_bottom_percent": {"Cl 3p": 56, "Pt 5d": 39, "the rest": 5}, "shares_of_the_highest_filled_state_percent": {"Cl 3p": 75, "Pt 5d": 22, "Zn 3d": 2, "the rest": 1}, "shares_of_the_lowest_empty_state_percent": {"Cl 3p": 54, "Pt 5d": 41, "the rest": 5}}, "structure": {"cell": {"a": 6.09, "b": 10.492, "c": 6.062, "beta": 108.92}, "sites": [["Zn", "2a", 0, 0, 0], ["Pt", "2a", 0, 0.3338, 0], ["Cl", "4c", 0.2228, 0.1744, 0.2363], ["Cl", "4c", 0.2392, 0.3385, 0.7685], ["Cl", "4c", 0.2385, 0.4885, 0.2349]], "relaxed_in": "r²SCAN+rVV10", "starting_structure": "a guess, made by putting other elements into another crystal's structure, and relaxing or resizing it with learned potentials"}, "ground_state": {"method": "r²SCAN+rVV10", "program": "our DFT code", "energy_above_hull_meV_per_atom": 0, "magnetic_order": "none"}, "run_times": {"this_property": ["Our DFT code, r²SCAN+rVV10 single point with density of states (8 atoms, 5×5×5 k-mesh, 1,210-point k-mesh for the density of states): 41 s on 16 vCPUs (Intel Xeon)."]}}